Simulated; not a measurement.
{"formula": "Na4Ni7(PO4)6", "space_group": "Cm", "property": "band gap", "method": {"name": "HSE06, without phonons or spin–orbit coupling", "program": "dft", "known_error": "In our tests on 44 magnetic insulators of 3d metals, HSE06 missed the measured gap, mostly an edge of absorption, by 0.7 eV on average, and was usually too wide."}, "notes": ["Whether the gap is direct is judged in the zone of the magnetic cell, which is twice as large as the crystal's primitive cell and folds its bands.", "Excitations within a partly filled d shell can absorb light far below this gap.", "The remaining notes are on the crystal's structure and ground state.", "r²SCAN+U can choose the wrong magnetic order, or give one to a crystal that really has none."], "values": {"band_gap_eV": 4.77, "gap_type": "indirect, but nearly direct", "least_direct_gap_eV": 4.78, "sizes_of_the_largest_moments_within_atomic_spheres_μB": {"Ni": 1.74}}, "structure": {"cell": {"a": 10.624, "b": 13.968, "c": 6.443, "beta": 104.84}, "sites": [["Na", "2a", 0, 0, 0], ["Na", "2a", 0.3472, 0, 0.0617], ["Na", "4b", 0.1604, 0.3747, -0.0024], ["Ni", "2a", 0.2733, 0, 0.5393], ["Ni", "4b", 0.1034, 0.188, 0.7202], ["Ni", "4b", 0.2728, 0.3752, 0.5374], ["Ni", "4b", 0.4435, 0.194, 0.357], ["P", "2a", 0.5821, 0, 0.5739], ["P", "2a", 0.9605, 0, 0.4966], ["P", "4b", 0.1799, 0.1887, 0.2587], ["P", "4b", 0.3663, 0.1922, 0.8217], ["O", "2a", 0.0698, 0, 0.3873], ["O", "2a", 0.4744, 0, 0.6875], ["O", "2a", 0.7186, 0, 0.7384], ["O", "2a", 0.8211, 0, 0.3436], ["O", "4b", 0.0815, 0.41, 0.4312], ["O", "4b", 0.0851, 0.2029, 0.4005], ["O", "4b", 0.1048, 0.1696, 0.0294], ["O", "4b", 0.2691, 0.1072, 0.7514], ["O", "4b", 0.2695, 0.2804, 0.2884], ["O", "4b", 0.2732, 0.2813, 0.79], ["O", "4b", 0.2813, 0.1063, 0.3286], ["O", "4b", 0.4438, 0.1698, 0.0492], ["O", "4b", 0.4631, 0.2065, 0.6823], ["O", "4b", 0.463, 0.4116, 0.6464]], "relaxed_in": "r²SCAN+U (U = 2.4 eV on Ni)", "starting_structure": "a measured one from the Crystallography Open Database"}, "ground_state": {"method": "r²SCAN+U", "program": "dft", "energy_above_hull_meV_per_atom": 2, "band_gap_eV": 3.53, "magnetic_order": "antiferromagnetic"}, "run_times": {"this_property": ["HSE06 single point with band energies (82 atoms, 9 k-points, bands at 1 k-point, spin-polarised): 97 s on 32 vCPUs (AMD EPYC)."]}}